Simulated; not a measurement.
{"material": "Cd(0001) on Sc₂O₃(110) (bixbyite structure)", "family": "metal films on oxides and halides", "design": {"metal": "Cd(0001)", "substrate": "Sc2O3(110)"}, "interface": "Cd(0001) on Sc₂O₃(110) (bixbyite structure)", "metal_structure": "hcp", "model": "A clean film on a clean face, at 0 K. It is strained to a common cell with at least six of its atoms to a layer, and never to a smaller one or a multiple of that, even where the two lattices match, so it usually meets the face at many different sites. The work of adhesion is the work to part them, or twice the metal's surface energy if that is less. The contact angle follows from it by the Young–Dupré equation.", "method": "r²SCAN+rVV10 with PAW at 450 eV, in the DFT code. The learned potential PET-MAD searched for the face's reconstruction and the film's placing, and DFT relaxed the lowest that it found, with the ceramic's lower half held and the film's outer layers rigid. There is no dipole correction. Each material's crystal and surface energy, and an insulator's band edges, were calculated once beforehand, and aren't among this design's timed runs.", "check_against_measurements": {"summary": "The work of adhesion was compared with published wetting, mostly read at second hand (Harding 1970, Ogino 1973, Li 1992, Gladkikh 2015, and others). Nearly all is of liquid drops, whose works were divided by 0.78, the median ratio of the liquids' measured tensions to the calculated surface energies. On 46 pairs, changes were 0.73 J/m² off, against 0.84 for predicting none, but changes of substrate alone were no better than predicting none, and Fe, Co and Ni on silica came out about 1 J/m² too low. So the least change is supported only for a change of metal. A single contact angle, fitted to all pairs, does better, at 0.60. Pairs that reacted in the laboratory were left out, though some are allowed here, such as Ti on MgO. The angle was not scored, and the height and the barrier are unchecked. Three pairs that were found later, on Y₂O₃ and BaTiO₃, were missed by 0.4 to 0.6 J/m², and leave those figures nearly as they are. Only 16 of the listed crystals were compared, so the rest are unchecked, as are films of Sb, Bi and compounds.", "properties": {"work of adhesion": {"bar": "missed, with an error in a change of 0.73 J/m² where at most 0.45 was allowed, and 73% of signs right where 80% were needed", "least_change_taken_as_resolved": "0.8 J/m²"}}, "failed": {"a work of adhesion's change between two substrates": "an error in a change of 0.68 J/m², against a bar of 0.45 and 0.60 for predicting no change"}}, "work_of_adhesion_J_per_m2": 0.71, "work_to_part_J_per_m2": 0.71, "work_to_part_before_sides_relax_J_per_m2": 0.89, "work_to_part_by_PET_MAD_J_per_m2": 0.42, "given_back_as_sides_relax_J_per_m2": {"film": 0.11, "ceramic": 0.07}, "contact_angle_degrees": 57, "metal_surface_energy_J_per_m2": 0.46, "ceramic_surface_energy_mean_of_both_faces_J_per_m2": 1.65, "first_layer_above_highest_ceramic_atom_angstrom": 2.49, "first_layer_to_nearest_ceramic_atom": {"Cd–Sc": {"least_angstrom": 3.15, "mean_angstrom": 3.41, "film_atoms": 18, "film_atoms_near_the_least": 13, "near_means_within_angstrom": 0.35}, "Cd–O": {"least_angstrom": 2.32, "mean_angstrom": 3.11, "film_atoms": 18, "film_atoms_near_the_least": 6, "near_means_within_angstrom": 0.35}}, "in_the_top_angstrom_of_a_cell_of_the_bare_face": "6 O and 4 Sc", "area_angstrom2": 136.2, "film_principal_strains": [0.0388, -0.0458], "angle_as_laid_between_film_shortest_in_plane_bond_and_face_shortest_repeat_degrees": 0.0, "k_mesh": [3, 2, 1], "electron_barrier_with_HSE06_edges_eV": 2.31, "ceramic_HSE06_gap_on_its_mesh_eV": 5.7, "barrier_range_over_the_middle_atoms_eV": 0.27, "barrier_definition": "The bulk's HSE06 conduction edge, lined up on the electrostatic potential at the slab's middle atoms, less the slab's r²SCAN+rVV10 Fermi level. The range is the span of those atoms' line-ups. That span is between single sites of a thin, relaxed slab, and isn't the mean's error. In 173 test designs the innermost atoms alone moved the mean by at most about 0.25 eV.", "bulk_HSE06_and_r2SCAN_edges_seconds_on_16_CPUs": 738, "structure_relaxed_by_PET_MAD": {"cell_angstrom": [[8.498, 0.0, 0.0], [2.833, 16.025, 0.0], [0.0, 0.0, 34.833]], "elements": ["Sc", "Sc", "O", "O", "O", "O", "O", "O", "Sc", "Sc", "Sc", "Sc", "O", "O", "O", "O", "O", "O", "Sc", "Sc", "O", "O", "Sc", "Sc", "O", "O", "O", "O", "Sc", "Sc", "Sc", "Sc", "O", "O", "O", "O", "Sc", "Sc", "O", "O", "Sc", "Sc", "O", "O", "O", "O", "O", "O", "Sc", "Sc", "Sc", "Sc", "O", "O", "O", "O", "O", "O", "Sc", "Sc", "O", "O", "Sc", "Sc", "O", "O", "O", "O", "Sc", "Sc", "Sc", "Sc", "O", "O", "O", "O", "Sc", "Sc", "O", "O", "Sc", "Sc", "O", "O", "O", "O", "O", "O", "Sc", "Sc", "Sc", "Sc", "O", "O", "O", "O", "O", "O", "Sc", "Sc", "O", "O", "Sc", "Sc", "O", "O", "O", "O", "Sc", "Sc", "Sc", "Sc", "O", "O", "O", "O", "Sc", "Sc", "O", "O", "Sc", "Sc", "O", "O", "O", "O", "O", "O", "Sc", "Sc", "Sc", "Sc", "O", "O", "O", "O", "O", "O", "Sc", "Sc", "O", "O", "Sc", "Sc", "O", "O", "O", "O", "Sc", "Sc", "Sc", "Sc", "O", "O", "O", "O", "Sc", "Sc", "O", "O", "Cd", "Cd", "Cd", "Cd", "Cd", "Cd", "Cd", "Cd", "Cd", "Cd", "Cd", "Cd", "Cd", "Cd", "Cd", "Cd", "Cd", "Cd", "Cd", "Cd", "Cd", "Cd", "Cd", "Cd", "Cd", "Cd", "Cd", "Cd", "Cd", "Cd", "Cd", "Cd", "Cd", "Cd", "Cd", "Cd", "Cd", "Cd", "Cd", "Cd", "Cd", "Cd", "Cd", "Cd", "Cd", "Cd", "Cd", "Cd", "Cd", "Cd", "Cd", "Cd", "Cd", "Cd", "Cd", "Cd", "Cd", "Cd", "Cd", "Cd", "Cd", "Cd", "Cd", "Cd", "Cd", "Cd", "Cd", "Cd", "Cd", "Cd", "Cd", "Cd"], "positions_angstrom": [[1.056, 5.086, 5.617], [6.721, 13.098, 5.617], [5.356, 1.201, 5.5], [2.523, 9.213, 5.5], [4.778, 6.732, 5.508], [10.444, 14.744, 5.508], [8.932, 7.026, 5.58], [6.099, 15.039, 5.58], [4.031, 2.662, 5.794], [9.697, 10.674, 5.794], [6.845, 6.725, 5.796], [4.013, 14.737, 5.796], [0.856, 0.672, 5.874], [6.522, 8.684, 5.874], [7.66, 4.728, 5.83], [4.827, 12.741, 5.83], [2.112, 3.327, 5.669], [7.778, 11.339, 5.669], [7.277, 0.722, 5.96], [4.444, 8.734, 5.96], [4.845, 3.979, 7.0], [10.511, 11.991, 7.0], [1.596, 7.855, 7.01], [7.261, 15.867, 7.01], [2.138, 5.746, 7.156], [7.804, 13.758, 7.156], [7.808, 2.316, 7.304], [4.976, 10.328, 7.304], [4.238, 5.977, 7.326], [9.903, 13.99, 7.326], [1.361, 2.012, 7.245], [7.027, 10.024, 7.245], [3.474, 1.665, 7.42], [9.14, 9.677, 7.42], [6.303, 6.198, 7.683], [3.47, 14.211, 7.683], [6.873, 4.112, 7.621], [4.04, 12.124, 7.621], [3.655, 7.965, 7.674], [9.321, 15.977, 7.674], [4.021, 3.147, 8.888], [9.687, 11.16, 8.888], [0.818, 0.73, 8.933], [6.483, 8.743, 8.933], [9.319, 7.304, 8.915], [6.487, 15.316, 8.915], [1.894, 3.238, 8.996], [7.559, 11.25, 8.996], [1.614, 5.288, 9.134], [7.28, 13.3, 9.134], [7.296, 1.279, 9.107], [4.464, 9.291, 9.107], [8.089, 4.862, 9.195], [5.256, 12.874, 9.195], [3.776, 5.174, 9.267], [9.442, 13.186, 9.267], [6.062, 3.002, 9.269], [3.229, 11.015, 9.269], [7.292, 6.878, 9.362], [4.459, 14.89, 9.362], [6.336, 0.096, 10.507], [3.503, 8.108, 10.507], [1.61, 1.864, 10.559], [7.275, 9.876, 10.559], [3.761, 2.042, 10.587], [9.427, 10.054, 10.587], [6.078, 5.863, 10.77], [3.245, 13.876, 10.77], [7.081, 16.023, 10.808], [9.914, 8.01, 10.808], [7.076, 4.009, 10.836], [4.243, 12.021, 10.836], [8.086, 2.149, 10.91], [5.254, 10.161, 10.91], [1.897, 5.97, 11.083], [7.562, 13.982, 11.083], [4.046, 6.153, 11.085], [9.712, 14.165, 11.085], [7.829, 7.912, 11.157], [4.996, 15.924, 11.157], [6.882, 1.148, 12.317], [4.049, 9.163, 12.31], [8.083, 4.99, 12.432], [5.249, 13.009, 12.43], [1.897, 2.812, 12.424], [7.56, 10.833, 12.426], [6.077, 3.134, 12.495], [3.24, 11.151, 12.487], [6.88, 6.724, 12.56], [4.05, 14.736, 12.564], [4.044, 2.717, 12.574], [9.704, 10.735, 12.576], [3.758, 4.773, 12.671], [9.422, 12.793, 12.683], [4.844, 0.723, 12.736], [2.01, 8.739, 12.729], [4.845, 7.287, 12.738], [10.513, 15.297, 12.747], [1.613, 4.87, 12.834], [7.278, 12.888, 12.845], [4.868, 16.008, 14.011], [7.69, 8.006, 14.002], [7.281, 3.86, 14.063], [4.448, 11.873, 14.051], [7.815, 1.778, 14.082], [4.985, 9.794, 14.066], [2.159, 6.334, 14.267], [7.825, 14.35, 14.289], [1.414, 2.004, 14.276], [7.078, 10.029, 14.292], [4.242, 6.009, 14.278], [9.906, 14.024, 14.294], [6.321, 5.666, 14.377], [3.498, 13.686, 14.4], [3.504, 2.234, 14.588], [9.164, 10.246, 14.584], [4.041, 0.147, 14.526], [9.696, 8.161, 14.507], [0.826, 4.009, 14.665], [6.481, 12.031, 14.669], [6.853, 7.118, 15.801], [4.027, 15.133, 15.819], [3.649, 4.736, 15.938], [9.304, 12.739, 15.943], [6.474, 3.268, 15.929], [3.624, 11.278, 15.89], [4.732, 7.243, 15.911], [10.411, 15.248, 15.943], [7.282, 1.264, 16.076], [4.431, 9.274, 16.042], [1.628, 5.283, 16.118], [7.291, 13.295, 16.155], [5.221, 0.878, 16.187], [2.373, 8.887, 16.174], [0.938, 1.186, 16.174], [6.573, 9.205, 16.192], [8.907, 6.998, 16.232], [6.071, 15.027, 16.272], [4.412, 2.85, 16.391], [10.045, 10.852, 16.415], [9.194, 4.084, 17.495], [6.355, 12.053, 17.504], [4.497, 5.832, 17.458], [10.116, 13.824, 17.482], [6.577, 5.988, 17.468], [3.741, 14.043, 17.569], [3.208, 1.822, 17.779], [8.824, 9.781, 17.751], [7.08, 4.028, 17.705], [4.235, 12.008, 17.658], [7.057, 16.013, 17.677], [9.849, 8.007, 17.64], [2.584, 6.417, 17.859], [8.232, 14.416, 17.841], [7.642, 1.93, 18.028], [4.731, 9.934, 18.015], [1.201, 2.224, 17.85], [6.822, 10.194, 17.911], [5.024, 3.941, 18.125], [2.218, 11.932, 18.091], [16.515, 11.852, 20.92], [10.809, 11.854, 20.414], [9.58, 14.57, 20.949], [13.605, 11.925, 21.082], [12.352, 14.576, 19.94], [10.706, 17.24, 20.248], [17.929, 19.894, 21.203], [15.126, 14.468, 20.798], [13.587, 17.087, 20.908], [12.379, 19.846, 20.91], [10.915, 22.52, 20.603], [16.508, 17.149, 21.17], [15.186, 19.477, 19.979], [13.813, 22.336, 20.261], [12.434, 25.168, 20.764], [16.538, 22.578, 21.009], [15.274, 25.242, 20.106], [18.017, 25.198, 21.135], [9.484, 10.962, 23.617], [12.291, 10.968, 23.672], [10.894, 13.628, 23.633], [15.14, 10.991, 23.798], [13.708, 13.68, 23.716], [12.276, 16.299, 23.579], [10.9, 18.954, 23.752], [16.551, 13.648, 23.682], [15.102, 16.326, 23.755], [13.721, 19.018, 23.655], [12.306, 21.679, 23.539], [9.474, 16.304, 23.744], [16.539, 19.001, 23.8], [15.123, 21.658, 23.61], [13.738, 24.326, 23.603], [17.975, 21.682, 23.766], [16.545, 24.35, 23.726], [10.915, 24.308, 23.702], [16.54, 11.739, 26.548], [10.875, 11.739, 26.548], [9.458, 14.41, 26.548], [13.707, 11.739, 26.548], [12.291, 14.41, 26.548], [10.875, 17.081, 26.548], [17.956, 19.752, 26.548], [15.124, 14.41, 26.548], [13.707, 17.081, 26.548], [12.291, 19.752, 26.548], [10.875, 22.422, 26.548], [16.54, 17.081, 26.548], [15.124, 19.752, 26.548], [13.707, 22.422, 26.548], [12.291, 25.093, 26.548], [16.54, 22.422, 26.548], [15.124, 25.093, 26.548], [17.956, 25.093, 26.548], [9.458, 10.849, 29.333], [12.291, 10.849, 29.333], [10.874, 13.52, 29.333], [15.124, 10.849, 29.333], [13.707, 13.52, 29.333], [12.291, 16.19, 29.333], [10.874, 18.861, 29.333], [16.54, 13.52, 29.333], [15.124, 16.19, 29.333], [13.707, 18.861, 29.333], [12.291, 21.532, 29.333], [9.458, 16.19, 29.333], [16.54, 18.861, 29.333], [15.124, 21.532, 29.333], [13.707, 24.203, 29.333], [17.956, 21.532, 29.333], [16.54, 24.203, 29.333], [10.874, 24.203, 29.333]]}, "structure_relaxed_by_DFT": {"cell_angstrom": [[8.498, 0.0, 0.0], [2.833, 16.025, 0.0], [0.0, 0.0, 34.833]], "elements": ["Sc", "Sc", "O", "O", "O", "O", "O", "O", "Sc", "Sc", "Sc", "Sc", "O", "O", "O", "O", "O", "O", "Sc", "Sc", "O", "O", "Sc", "Sc", "O", "O", "O", "O", "Sc", "Sc", "Sc", "Sc", "O", "O", "O", "O", "Sc", "Sc", "O", "O", "Sc", "Sc", "O", "O", "O", "O", "O", "O", "Sc", "Sc", "Sc", "Sc", "O", "O", "O", "O", "O", "O", "Sc", "Sc", "O", "O", "Sc", "Sc", "O", "O", "O", "O", "Sc", "Sc", "Sc", "Sc", "O", "O", "O", "O", "Sc", "Sc", "O", "O", "Sc", "Sc", "O", "O", "O", "O", "O", "O", "Sc", "Sc", "Sc", "Sc", "O", "O", "O", "O", "O", "O", "Sc", "Sc", "O", "O", "Sc", "Sc", "O", "O", "O", "O", "Sc", "Sc", "Sc", "Sc", "O", "O", "O", "O", "Sc", "Sc", "O", "O", "Sc", "Sc", "O", "O", "O", "O", "O", "O", "Sc", "Sc", "Sc", "Sc", "O", "O", "O", "O", "O", "O", "Sc", "Sc", "O", "O", "Sc", "Sc", "O", "O", "O", "O", "Sc", "Sc", "Sc", "Sc", "O", "O", "O", "O", "Sc", "Sc", "O", "O", "Cd", "Cd", "Cd", "Cd", "Cd", "Cd", "Cd", "Cd", "Cd", "Cd", "Cd", "Cd", "Cd", "Cd", "Cd", "Cd", "Cd", "Cd", "Cd", "Cd", "Cd", "Cd", "Cd", "Cd", "Cd", "Cd", "Cd", "Cd", "Cd", "Cd", "Cd", "Cd", "Cd", "Cd", "Cd", "Cd", "Cd", "Cd", "Cd", "Cd", "Cd", "Cd", "Cd", "Cd", "Cd", "Cd", "Cd", "Cd", "Cd", "Cd", "Cd", "Cd", "Cd", "Cd", "Cd", "Cd", "Cd", "Cd", "Cd", "Cd", "Cd", "Cd", "Cd", "Cd", "Cd", "Cd", "Cd", "Cd", "Cd", "Cd", "Cd", "Cd"], "positions_angstrom": [[1.056, 5.086, 5.617], [6.721, 13.098, 5.617], [5.356, 1.201, 5.5], [2.523, 9.213, 5.5], [4.778, 6.732, 5.508], [10.444, 14.744, 5.508], [8.932, 7.026, 5.58], [6.099, 15.039, 5.58], [4.031, 2.662, 5.794], [9.697, 10.674, 5.794], [6.845, 6.725, 5.796], [4.013, 14.737, 5.796], [0.856, 0.672, 5.874], [6.522, 8.684, 5.874], [7.66, 4.728, 5.83], [4.827, 12.741, 5.83], [2.112, 3.327, 5.669], [7.778, 11.339, 5.669], [7.277, 0.722, 5.96], [4.444, 8.734, 5.96], [4.845, 3.979, 7.0], [10.511, 11.991, 7.0], [1.596, 7.855, 7.01], [7.261, 15.867, 7.01], [2.138, 5.746, 7.156], [7.804, 13.758, 7.156], [7.808, 2.316, 7.304], [4.976, 10.328, 7.304], [4.238, 5.977, 7.326], [9.903, 13.99, 7.326], [1.361, 2.012, 7.245], [7.027, 10.024, 7.245], [3.474, 1.665, 7.42], [9.14, 9.677, 7.42], [6.303, 6.198, 7.683], [3.47, 14.211, 7.683], [6.873, 4.112, 7.621], [4.04, 12.124, 7.621], [3.655, 7.965, 7.674], [9.321, 15.977, 7.674], [4.021, 3.147, 8.888], [9.687, 11.16, 8.888], [0.818, 0.73, 8.933], [6.483, 8.743, 8.933], [9.319, 7.304, 8.915], [6.487, 15.316, 8.915], [1.894, 3.238, 8.996], [7.559, 11.25, 8.996], [1.614, 5.288, 9.134], [7.28, 13.3, 9.134], [7.296, 1.279, 9.107], [4.464, 9.291, 9.107], [8.089, 4.862, 9.195], [5.256, 12.874, 9.195], [3.776, 5.174, 9.267], [9.442, 13.186, 9.267], [6.062, 3.002, 9.269], [3.229, 11.015, 9.269], [7.292, 6.878, 9.362], [4.459, 14.89, 9.362], [6.336, 0.096, 10.507], [3.503, 8.108, 10.507], [1.61, 1.864, 10.559], [7.275, 9.876, 10.559], [3.761, 2.042, 10.587], [9.427, 10.054, 10.587], [6.078, 5.863, 10.77], [3.245, 13.876, 10.77], [7.081, 16.023, 10.808], [9.914, 8.01, 10.808], [7.076, 4.009, 10.836], [4.243, 12.021, 10.836], [8.086, 2.149, 10.91], [5.254, 10.161, 10.91], [1.897, 5.97, 11.083], [7.562, 13.982, 11.083], [4.046, 6.153, 11.085], [9.712, 14.165, 11.085], [7.829, 7.912, 11.157], [4.996, 15.924, 11.157], [6.874, 1.146, 12.321], [4.04, 9.158, 12.314], [8.086, 4.989, 12.412], [5.254, 13.008, 12.408], [1.893, 2.81, 12.406], [7.555, 10.83, 12.408], [6.07, 3.136, 12.48], [3.234, 11.152, 12.471], [6.874, 6.716, 12.569], [4.046, 14.73, 12.573], [4.04, 2.713, 12.582], [9.7, 10.731, 12.58], [3.757, 4.768, 12.658], [9.425, 12.788, 12.668], [4.844, 0.714, 12.726], [2.01, 8.731, 12.72], [4.838, 7.282, 12.732], [10.51, 15.295, 12.738], [1.611, 4.864, 12.84], [7.279, 12.883, 12.85], [4.865, 16.002, 13.993], [7.683, 8.0, 13.98], [7.284, 3.85, 14.063], [4.453, 11.865, 14.045], [7.82, 1.771, 14.052], [4.991, 9.785, 14.035], [2.154, 6.333, 14.254], [7.825, 14.349, 14.274], [1.413, 1.997, 14.272], [7.073, 10.018, 14.284], [4.233, 5.999, 14.288], [9.904, 14.018, 14.3], [6.317, 5.656, 14.359], [3.498, 13.677, 14.38], [3.498, 2.227, 14.564], [9.154, 10.239, 14.556], [4.037, 0.143, 14.538], [9.688, 8.155, 14.514], [0.822, 4.0, 14.644], [6.48, 12.022, 14.644], [6.839, 7.112, 15.794], [4.025, 15.133, 15.812], [3.644, 4.722, 15.912], [9.306, 12.73, 15.909], [6.477, 3.255, 15.9], [3.627, 11.264, 15.851], [4.722, 7.233, 15.899], [10.41, 15.24, 15.926], [7.282, 1.259, 16.06], [4.428, 9.266, 16.024], [1.623, 5.297, 16.125], [7.292, 13.307, 16.154], [5.228, 0.862, 16.17], [2.372, 8.876, 16.149], [0.928, 1.181, 16.147], [6.564, 9.194, 16.162], [8.892, 7.01, 16.215], [6.067, 15.031, 16.255], [4.407, 2.837, 16.388], [10.047, 10.846, 16.388], [9.179, 4.075, 17.448], [6.344, 12.033, 17.44], [4.494, 5.808, 17.46], [10.124, 13.81, 17.47], [6.568, 5.955, 17.422], [3.748, 14.013, 17.525], [3.185, 1.787, 17.698], [8.809, 9.785, 17.682], [7.066, 4.003, 17.705], [4.237, 11.988, 17.638], [7.057, 16.012, 17.68], [9.841, 8.015, 17.635], [2.561, 6.406, 17.792], [8.23, 14.401, 17.784], [7.638, 1.917, 17.987], [4.722, 9.92, 17.967], [1.195, 2.222, 17.834], [6.814, 10.187, 17.888], [5.012, 3.912, 18.087], [2.217, 11.909, 18.043], [16.537, 11.833, 20.78], [10.843, 11.762, 20.356], [9.551, 14.496, 20.723], [13.66, 11.892, 20.864], [12.363, 14.508, 19.924], [10.769, 17.154, 20.208], [18.016, 19.863, 21.007], [15.136, 14.496, 20.778], [13.664, 17.101, 20.683], [12.384, 19.81, 20.776], [10.942, 22.492, 20.592], [16.54, 17.161, 20.91], [15.242, 19.665, 20.116], [13.802, 22.33, 20.193], [12.425, 25.127, 20.718], [16.57, 22.544, 20.805], [15.253, 25.173, 20.051], [18.009, 25.183, 20.93], [9.507, 11.019, 23.388], [12.306, 10.991, 23.407], [10.928, 13.67, 23.394], [15.156, 11.017, 23.505], [13.727, 13.706, 23.427], [12.313, 16.334, 23.358], [10.929, 18.984, 23.508], [16.583, 13.695, 23.431], [15.142, 16.359, 23.491], [13.754, 19.034, 23.439], [12.345, 21.702, 23.367], [9.514, 16.341, 23.423], [16.556, 19.033, 23.451], [15.15, 21.689, 23.383], [13.761, 24.349, 23.407], [18.002, 21.714, 23.477], [16.554, 24.372, 23.426], [10.936, 24.356, 23.45], [16.571, 11.778, 26.174], [10.905, 11.778, 26.174], [9.489, 14.449, 26.174], [13.738, 11.778, 26.174], [12.322, 14.449, 26.174], [10.905, 17.119, 26.174], [17.987, 19.79, 26.174], [15.154, 14.449, 26.174], [13.738, 17.119, 26.174], [12.322, 19.79, 26.174], [10.905, 22.461, 26.174], [16.571, 17.119, 26.174], [15.154, 19.79, 26.174], [13.738, 22.461, 26.174], [12.322, 25.132, 26.174], [16.571, 22.461, 26.174], [15.154, 25.132, 26.174], [17.987, 25.132, 26.174], [9.489, 10.888, 28.96], [12.322, 10.888, 28.96], [10.905, 13.558, 28.96], [15.154, 10.888, 28.96], [13.738, 13.558, 28.96], [12.322, 16.229, 28.96], [10.905, 18.9, 28.96], [16.571, 13.558, 28.96], [15.154, 16.229, 28.96], [13.738, 18.9, 28.96], [12.322, 21.571, 28.96], [9.489, 16.229, 28.96], [16.571, 18.9, 28.96], [15.154, 21.571, 28.96], [13.738, 24.242, 28.96], [17.987, 21.571, 28.96], [16.571, 24.242, 28.96], [10.905, 24.242, 28.96]]}, "run_times": ["search of a film's placings with PET-MAD (232 atoms): 228 s on 16 vCPUs (AMD EPYC).", "r²SCAN+rVV10 relaxation of a slab (232 atoms): 802 s on 60 vCPUs (AMD EPYC).", "r²SCAN+rVV10 relaxation of a slab, 4 runs (72 to 160 atoms): 156 to 647 s each on 16 vCPUs (AMD EPYC, Intel Xeon).", "r²SCAN+rVV10 levels of a slab (232 atoms): 264 s on 60 vCPUs (Intel Xeon)."]}